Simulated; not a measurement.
{"formula": "BaSr2Sn6", "space_group": "P6/mmm", "property": "plasma frequency and Fermi velocity", "method": {"name": "r²SCAN", "program": "The DFT code and BoltzTraP2 26.3.1", "known_error": "In our tests on 28 metals, its plasma frequencies missed the measured ones by 13% in the median and were mostly too high, most of all in the magnets Fe and FeSn, at 1.7 and 2.6 times the measured."}, "notes": ["BoltzTraP2 interpolated the bands from 176 irreducible k-points. The sums over the Fermi surface are at 300 K, without spin–orbit coupling. The plasma frequency is Drude's, unscreened. All electrons are taken to have one mean free path λ, which isn't calculated. Correlations that make electrons heavier are left out."], "structure": {"cell": {"a": 8.707, "c": 4.682}, "sites": [["Ba", "1a", 0, 0, 0], ["Sr", "2c", "1/3", "2/3", 0], ["Sn", "6k", 0.336, 0, 0.5]], "relaxed_in": "r²SCAN", "starting_structure": "a calculated one from the Alexandria database"}, "values": {"plasma_frequency_eV": 4.21, "rms_fermi_velocity_1e5_m_per_s": 7.45, "resistivity_times_mean_free_path_1e-16_ohm_m2": 22.3, "lowest_plasma_frequency_eV": 3.11, "highest_plasma_frequency_eV": 4.66, "resistivity_times_mean_free_path_along_best_axis_1e-16_ohm_m2": 19.4, "resistivity_times_mean_free_path_along_worst_axis_1e-16_ohm_m2": 31.7}, "ground_state": {"method": "r²SCAN", "program": "dft", "energy_above_hull_meV_per_atom": 127, "magnetic_order": "none"}, "notes_on_the_results": {"notes": ["The plasma frequency is 4.66 eV in the ab plane and 3.11 along c, with a root mean square of 4.21. On their own k-mesh, these sums have 0.42 states per eV and atom at the Fermi level.", "The resistivity times λ is 19.4 × 10⁻¹⁶ Ω m² in the ab plane and 31.7 along c, with a harmonic mean of 22.3."]}, "run_times": {"this_property": ["r²SCAN single point with band energies (9 atoms, 225 k-points, bands at 36 k-points): 25 s on 4 vCPUs (Intel Xeon).", "r²SCAN single point with band energies, 4 runs (9 atoms, 225 k-points): from 10 s (bands at 176 k-points) to 21 s (bands at 320 k-points) on 16 vCPUs, summing to 54 s.", "BoltzTraP2, band interpolation and Boltzmann transport, 3 runs (9 atoms, 7 bands): from 7 s (80 irreducible k-points) to 8 s (36 irreducible k-points) on 4 vCPUs (AMD EPYC), summing to 22 s.", "Together these used 18 vCPU-minutes."]}}